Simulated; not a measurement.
{"property": "adsorption energy", "adsorbate": "SiF4", "adsorbate_name": "silicon tetrafluoride", "adsorbate_formula": "F4Si", "surface": "bare β-Ga₂O₃(010)", "series": ["Adsorption of the compounds SiX4 on bare β-Ga₂O₃(010), changing the ligands", "Adsorption of SiF4 on bare oxides, changing the oxide", "Adsorption of SiF4 on β-Ga₂O₃(010), changing how the surface is ended"], "definition": "The energy of the slab with one adsorbate, less those of the relaxed clean slab and the free adsorbate, so that a negative one means binding. It has no zero-point, thermal or spin–orbit term.", "method": "Plane-wave PAW DFT, with a dipole correction and Gaussian smearing of 0.01 eV, extrapolated to none. r²SCAN+rVV10 relaxed the slabs at a cutoff of 570 eV with the Γ point. rev-vdW-DF2, RPBE-D3, HSE06-D3 and ωB97M-V are self-consistent single points on those structures, at 510 eV (570 for ωB97M-V). D3 is the dftd3 library's, with zero damping for RPBE and Becke–Johnson damping for HSE06. The free adsorbate is in a box, at Γ. The DFT code's cutoffs are the middle of a smooth edge, and its single points have its search for lower electronic states. The slab's runs have no spin, and that with the adsorbate was tested for a magnetic state.", "slab": "The slab was cut from the bulk crystal, with 6 planes, of which the lowest 2 are held. Its back is bare and relaxed. Its cell has 48 Ga and 72 O, and one adsorbate on one side, which is 0.73 per nm².", "search": "The learned potential PET-MAD with D3 and another learned potential proposed poses from 208 starts and 48 further moves. DFT took a few steps in 13 trials, and went on to relax 5. The search was for the whole molecule, and didn't look for its reactions, whose products may lie much lower. Starts were put in contact, so a barrier may lie between the gas and a structure here.", "known_errors": "Against 25 measured energies of small molecules on bare MgO, TiO₂ and ZnO, r²SCAN+rVV10 passed our check. It missed them by 0.12 eV on average (20% of their mean), always binding too strongly, and changes between like cases by 0.08 eV (23%). The other methods' errors in the energies were 9% in rev-vdW-DF2, 17% in RPBE-D3, 24% in HSE06-D3 and 19% in ωB97M-V. None of those adsorbates had F or Si, so this case counts as unchecked. In 76 adsorptions of molecules on silicon and, less often, its oxide and nitride, mostly weak ones, the mean differences from our values corrected to CCSD(T) were 8% (0.05 eV) for r²SCAN+rVV10, 10% for rev-vdW-DF2, 12% for ωB97M-V, 15% for RPBE-D3 and 17% for HSE06-D3. In 70 random cases, two searches that were at least as thorough as this one differed by over 0.05 eV in five (by up to 1.2 eV, or about 50%), and in a sixth only one of them found a minimum with the molecule whole. So a lower structure is missed in a few per cent or more. In 25 cases, 1.3 to 2 times the area moved the energy by 0.02 eV on average (1%), and 0.19 at most. In 27 cases on nine crystalline faces, a slab half as thick again moved it by 0.01 eV on average (1%) and 0.08 at most, but on rutile TiO₂(110) the thickness moved it by up to 0.3 eV (12%).", "notes": ["The energies here count from a higher, metastable form."], "adsorption_energy_eV": {"r²SCAN+rVV10": -2.26, "rev-vdW-DF2": -1.68, "RPBE-D3": -1.26, "HSE06-D3": -2.15, "ωB97M-V": -2.25}, "agreement": "The 5 functionals agree on the sign. They span 1.00 eV, or 44% of r²SCAN+rVV10's value.", "lower_product_from_another_start": {"about": "So in r²SCAN+rVV10 the whole adsorbate is at best metastable. The barrier to this wasn't calculated and may be high, and other products may lie lower.", "binding": "It is split into F3Si (bonded to the surface's Ga and O) and F (bonded to the surface's Ga). Within the adsorbate 1 Si–F bond opened. Within the slab 1 Ga–O bond opened.", "energy_from_the_same_zero_eV": {"r²SCAN+rVV10": -2.64, "rev-vdW-DF2": -2.14, "RPBE-D3": -1.95, "HSE06-D3": -2.6, "ωB97M-V": -2.66}}, "log10_of_the_desorption_rate_per_s": {"about": "Only an estimate, which takes the binding energy for the barrier. Its prefactor of 1e16 per second is assumed, and could be off by two or three powers of ten. Each 0.1 eV of error in the energy is about another, and r²SCAN+rVV10 mostly binds too strongly, so the true rate is probably higher, and may lie outside the range. A reaction may come first.", "150 °C": {"r²SCAN+rVV10": -11, "range_over_the_functionals": [-11, 1]}, "300 °C": {"r²SCAN+rVV10": -4, "range_over_the_functionals": [-4, 5]}}, "in_r²SCAN+rVV10": {"geometry": {"about": "A bond here is a distance within 0.4 Å of the sum of two covalent radii, or 0.3 Å with H.", "binding": "Its Si is bonded to 2 O of the surface; 2 of its F are each bonded to 1 Ga of the surface.", "bonds_to_the_surface": {"adsorbate Si (which had bonds to 4 F) to surface O (which had bonds to 2 Ga)": {"ang": [1.85, 1.85], "bond_index_ICOBI": [0.46, 0.46]}, "adsorbate F (which had bonds to 1 Si) to surface Ga (which had bonds to 4 O)": {"ang": [1.96, 1.96], "bond_index_ICOBI": [0.34, 0.34]}}, "height_of_its_lowest_F_over_the_outermost_O_ang": 1.17, "its_most_changed_bonds_free_and_adsorbed_ang": {"Si–F": [[1.559, 1.767], [1.559, 1.767], [1.559, 1.608], [1.559, 1.608]]}, "largest_move_in_the_slab_but_for_H_ang": {"O": 0.2}, "shortest_distance_to_its_periodic_images_ang": 8.88}, "parts_of_the_energy_eV": {"straining_the_slab": 0.9, "straining_the_adsorbate": 3.68, "joining_the_two_in_those_shapes": -6.84}, "rVV10's_term_within_the_whole_eV": -0.34, "bader_charges_e": {"net_on_the_adsorbate's_atoms": 0.01, "at_its_closest_bonds_before_and_after": {"adsorbate Si (which had bonds to 4 F)": [3.4, 3.39], "surface O (which had bonds to 2 Ga)": [-1.23, -1.4], "adsorbate F (which had bonds to 1 Si)": [-0.85, -0.83], "surface Ga (which had bonds to 4 O)": [1.92, 2.02]}}, "dipole_of_the_free_adsorbate_debye": 0.0, "shift_of_the_vacuum_level_on_adsorption_eV": 0.84, "vibrations": {"about": "Harmonic and unscaled. The slab is fixed but for atoms bonded to the adsorbate (unless 6.5 or more times as heavy as their partner), so some modes are partly the slab's. The zero-point change is with all of it fixed. The adsorbed list has only modes with over 12% of their kinetic energy on the adsorbate, so it may lack the Si–O stretching against the surface, in which mostly the slab's lighter atom moves. Modes against the surface are rough, and those under 100 cm⁻¹ aren't listed.", "free_per_cm": [1028, 1026, 1025, 790, 381, 380, 380, 260, 259], "adsorbed_per_cm": [858, 843, 626, 617, 568, 511, 472, 462, 444, 410, 365, 344, 322, 303, 292, 258, 249, 219, 192, 182, 130, 118], "change_of_zero_point_energy_on_adsorption_eV": 0.03}, "other_relaxed_structures": [{"binding": "Its Si is bonded to 2 O of the surface; 2 of its F are each bonded to 1 Ga of the surface.", "closest_bonds": ["adsorbate Si (which had bonds to 4 F) to surface O (which had bonds to 2 Ga), 1.81 Å", "adsorbate Si (which had bonds to 4 F) to surface O (which had bonds to 3 Ga), 1.85 Å"], "energy_from_the_same_zero_eV": -2.15}, {"binding": "Its Si is bonded to 2 O of the surface; 3 of its F are each bonded to 1 Ga of the surface.", "closest_bonds": ["adsorbate Si (which had bonds to 4 F) to surface O (which had bonds to 3 Ga), 1.75 Å", "adsorbate Si (which had bonds to 4 F) to surface O (which had bonds to 2 Ga), 1.79 Å"], "energy_from_the_same_zero_eV": -2.13}], "structure": {"about": "In Å, from the slab's nearest atom, with z along the outward normal.", "cell_ang": [[11.595, 0.0, 0.0], [-2.913, 11.854, 0.0], [0.0, 0.0, 25.0]], "adsorbate": ["Si -1.26 -0.08 1.35", "F -2.46 -0.02 2.42", "F -1.34 -1.84 1.19", "F -1.19 1.68 1.19", "F -0.06 -0.14 2.42"], "nearest_atoms_of_the_slab": ["O 0.00 0.00 0.00", "O -2.53 -0.15 0.00", "Ga 0.08 1.86 -0.29", "Ga -2.61 -2.01 -0.29", "O 0.25 3.72 -0.07", "O -2.78 -3.88 -0.07", "O -1.35 -2.11 -1.69", "O -1.18 1.96 -1.69", "O 0.40 -4.18 0.06", "O -2.93 4.03 0.06", "Ga 0.16 -1.10 -1.47", "Ga -2.69 0.94 -1.47", "Ga -1.21 -4.70 -0.28", "Ga -1.32 4.54 -0.28", "O 2.98 -0.14 0.05", "O -5.52 -0.01 0.05", "O 1.52 1.98 -1.56", "O -4.05 -2.13 -1.56"]}}, "orbital_levels_from_the_vacuum_eV": {"about": "A thin slab's edges differ from a thick crystal's, and may be those of either face. An empty level within 1.2 eV of the vacuum is left out.", "r²SCAN+rVV10": {"clean_slab_over_the_whole_zone": {"highest_filled": -6.41, "lowest_empty": -4.49}, "free_adsorbate": {"highest_filled": -11.15}, "with_the_adsorbate_on_the_mesh": {"highest_filled": -7.25, "lowest_empty": -5.27, "shares_of_those_on_the_adsorbate": [0.0, 0.01]}}, "HSE06": {"clean_slab_over_the_whole_zone": {"highest_filled": -7.19, "lowest_empty": -4.08}, "free_adsorbate": {"highest_filled": -12.4}, "with_the_adsorbate_on_the_mesh": {"highest_filled": -8.06, "lowest_empty": -4.89, "shares_of_those_on_the_adsorbate": [0.0, 0.01]}}}, "runs_below": "They are those on the slab with its adsorbate, and any that ran out of memory. The references' had like inputs, and are left out with their warnings. The first steps were stopped after six on purpose, which the DFT code can call a failure.", "run_times": ["relaxations with a learned potential, and not DFT (125 atoms): 35 s on one shared H100.", "search for poses with the learned potential PET-MAD-S 1.6.0 and D3 (125 atoms): 1,272 s on 16 vCPUs (AMD EPYC).", "r²SCAN+rVV10 first steps from several poses in the DFT code, 4 runs (125 atoms): 176 to 671 s each on 8 vCPUs (Intel Xeon).", "r²SCAN+rVV10 relaxation (125 atoms): 126 s on 8 vCPUs (AMD EPYC).", "r²SCAN+rVV10 forces at displaced structures, for vibrations, in the DFT code (125 atoms): 4,003 s on 8 vCPUs (Intel Xeon).", "r²SCAN+rVV10 single point, 4 runs (125 atoms): 100 to 252 s each on 8 vCPUs (AMD EPYC, Intel Xeon).", "rev-vdW-DF2 and RPBE single points, 2 runs (125 atoms): 41 to 58 s each on 8 vCPUs (AMD EPYC).", "HSE06 single point, 2 runs (125 atoms): 704 to 713 s each on 8 vCPUs (Intel Xeon).", "ωB97M-V single point, 2 runs (125 atoms): 1,260 to 1,513 s each on 8 vCPUs (AMD EPYC, Intel Xeon)."]}